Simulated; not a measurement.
{"material": "amorphous Al₁O₁.₀₉N₀.₂₇ on monolayer MoSe₂", "family": "amorphous insulators on monolayer channels", "design": {"channel": "MoSe2", "host": "Al", "guest": null, "share": 0.3, "nitrogen": 0.2}, "what": "one periodic stack of amorphous Al₁O₁.₀₉N₀.₂₇ and monolayer MoSe₂, with two interfaces", "formula": "Al64Mo12H8N18O73Se24", "method": "A stack is periodic, with one perfect trigonal prismatic sheet of 12 formula units between the two faces of a film of the insulator. The film was melted and quenched alone by the learned potential PET-MAD, with every mass set to 25 u, and four hydrogens on each face, which extra anions balance (two H₂O in an oxide). Restraints kept it within 21 Å, the anions apart, and each hydrogen on an anion near its face. That potential, with D3's dispersion, laid the sheet on the film and set the stack's height. Then r²SCAN+rVV10 relaxed its atoms for up to about eight steps at Γ, and r²SCAN at one other k-point lined up the sheet and the film's middle by the potentials at their atoms. The insulator's edges are medians over 6 cells of the glass alone, which PET-MAD quenched and r²SCAN relaxed. They are from PBE0 with 1/ε∞ of exact exchange, in one snapshot of PET-MAD's zero-point and 300 K vibrations. The sheet is cut from the 2H crystal, as r²SCAN+rVV10 relaxes that. Its edges are the free sheet's in HSE06, each moved as spin–orbit coupling moves r²SCAN's. The code is our DFT code, but for the crystal, the spin–orbit shifts and the glass's ε∞, which are VASP's.", "check_against_measurements": {"summary": "This method failed its check, against 20 barriers for holes by photoemission on MoS₂ and WS₂ of one or more layers. A change of insulator was 1.31 eV off (root mean square), where 0.5 was allowed and predicting no change gives 1.28. The values were 1.0 eV off, and the worst, one each of TiO₂ and ZnO, 2.5 eV. Three changes of channel on silica were 0.95 eV off, against 0.57. Six conduction edges by internal photoemission were from 0.4 eV too low to 1.4 eV too high. These figures are from before hydrogen was tethered to the anions in the melt. The channel's gap, which the barrier for electrons subtracts, is unchecked, as are the density, the permittivity and the bonds.", "properties": {}}, "caveats": ["The barriers rest on the dipoles of the film's faces, which the potential and the assumed amount of hydrogen set, and the standard errors leave that out. The potential feels no long-range field, and nothing keeps a film unpolarised. So a stack's barriers are for the film's middle, between faces whose own can differ by 2 eV. An insulator that is grown on a sheet may meet it quite differently, and its screening of the sheet's gap isn't included.", "A stack has a gap if r²SCAN gives it over 0.3 eV at its one k-point. The others are averaged in, and the mean is unsound if they are the majority.", "By our own rule, a cell is partly crystallised if its cations' strongest Bragg peak is over half a perfect crystal's. Glassy ones have 0.15 to 0.4 of it, and some lie between.", "The hybrid's gaps of these glasses can miss those of real films by about 2 eV either way. Silica's is 9.9 eV against a measured 8.9 (Afanas'ev and Stesmans, 2000).", "The quick quench leaves defects in some films, such as molecules of water, or silicon with under four anions."], "this_stack": {"electron_barrier_ev": 1.508, "hole_barrier_ev": 2.622, "r2scan_gap_at_one_k_point_ev": 1.469}, "mean_of_all_stacks": {"electron_barrier_ev": 1.504, "hole_barrier_ev": 2.623, "percent_with_a_gap": 100.0}, "partly_crystallised": false, "strongest_bragg_peak_of_the_cations": 0.224, "closest_pair_across_without_hydrogen": {"atoms": "Se–O", "angstrom": 2.89}, "hydrogens_on_no_anion": 0, "oxygens_with_two_or_more_hydrogens": 0, "quench_ps": 14.4, "structure_from_learned_potential": {"lattice_angstrom": [[11.46, 0.0, 0.0], [-5.73, 9.924, 0.0], [0.0, 0.0, 25.189]], "sites_fractional": [["Mo", 0.1712, 0.6785, 0.0563], ["Se", 0.8362, 0.3417, 0.9912], ["Se", 0.8381, 0.3423, 0.1235], ["Mo", 0.338, 0.0086, 0.0584], ["Se", 0.0025, 0.6755, 0.9915], ["Se", 0.0046, 0.6749, 0.1233], ["Mo", 0.17, 0.1745, 0.059], ["Se", 0.8361, 0.8408, 0.9934], ["Se", 0.8371, 0.8418, 0.1242], ["Mo", 0.3385, 0.5082, 0.0576], ["Se", 0.0041, 0.1739, 0.9919], ["Se", 0.0034, 0.1771, 0.124], ["Mo", 0.5038, 0.8419, 0.0579], ["Se", 0.1709, 0.5084, 0.9917], ["Se", 0.1684, 0.5104, 0.1193], ["Mo", 0.505, 0.3421, 0.0592], ["Se", 0.1707, 0.0087, 0.9929], ["Se", 0.1705, 0.0078, 0.1244], ["Mo", 0.6693, 0.6741, 0.0587], ["Se", 0.3378, 0.3386, 0.9942], ["Se", 0.3369, 0.3422, 0.1245], ["Mo", 0.8373, 0.0088, 0.0584], ["Se", 0.5045, 0.6752, 0.9923], ["Se", 0.5025, 0.6747, 0.1239], ["Mo", 0.6716, 0.1755, 0.0578], ["Se", 0.3394, 0.8447, 0.9913], ["Se", 0.3368, 0.8412, 0.1235], ["Mo", 0.8369, 0.5081, 0.058], ["Se", 0.5041, 0.1759, 0.9929], ["Se", 0.5065, 0.1757, 0.1236], ["Mo", 0.004, 0.8415, 0.0584], ["Se", 0.6694, 0.5078, 0.9928], ["Se", 0.6718, 0.5093, 0.1246], ["Mo", 0.0017, 0.3403, 0.0565], ["Se", 0.6713, 0.0084, 0.9922], ["Se", 0.6705, 0.0086, 0.1238], ["Al", 0.65, 0.3974, 0.5774], ["O", 0.3798, 0.5911, 0.69], ["Al", 0.9602, 0.8561, 0.4056], ["O", 0.287, 0.7341, 0.3388], ["Al", 0.0805, 0.0509, 0.833], ["O", 0.5946, 0.8121, 0.3666], ["Al", 0.8759, 0.0207, 0.6554], ["N", 0.6922, 0.2381, 0.2851], ["N", 0.5091, 0.121, 0.8469], ["O", 0.5134, 0.4568, 0.6901], ["N", 0.1183, 0.1531, 0.277], ["Al", 0.605, 0.0836, 0.5514], ["O", 0.8053, 0.9666, 0.5893], ["O", 0.83, 0.5229, 0.2399], ["Al", 0.5192, 0.7568, 0.6979], ["O", 0.4556, 0.7905, 0.4469], ["Al", 0.1628, 0.3696, 0.8586], ["O", 0.0702, 0.547, 0.4193], ["O", 0.9371, 0.4654, 0.514], ["Al", 0.5585, 0.1692, 0.4492], ["O", 0.7859, 0.1818, 0.5476], ["Al", 0.865, 0.0767, 0.5306], ["Al", 0.8066, 0.6452, 0.2731], ["Al", 0.4504, 0.2893, 0.7137], ["O", 0.6198, 0.686, 0.4658], ["N", 0.179, 0.7784, 0.5047], ["Al", 0.7866, 0.1382, 0.2926], ["O", 0.1476, 0.2284, 0.8219], ["O", 0.2649, 0.0169, 0.331], ["O", 0.5661, 0.3559, 0.7667], ["O", 0.3894, 0.113, 0.2404], ["N", 0.3466, 0.3994, 0.4906], ["N", 0.4441, 0.3298, 0.2855], ["Al", 0.718, 0.8064, 0.3209], ["N", 0.0492, 0.1884, 0.5386], ["O", 0.3183, 0.4238, 0.8893], ["O", 0.7904, 0.7736, 0.3817], ["O", 0.3967, 0.5902, 0.3175], ["Al", 0.6159, 0.2442, 0.7979], ["Al", 0.2002, 0.0033, 0.752], ["N", 0.3588, 0.9931, 0.7535], ["Al", 0.4984, 0.0535, 0.7085], ["O", 0.954, 0.9807, 0.8783], ["Al", 0.1843, 0.6468, 0.8126], ["Al", 0.9499, 0.5229, 0.6419], ["Al", 0.6327, 0.8004, 0.577], ["Al", 0.144, 0.209, 0.7511], ["O", 0.0542, 0.7697, 0.3771], ["O", 0.2782, 0.802, 0.8412], ["Al", 0.4083, 0.8557, 0.6156], ["Al", 0.3632, 0.8732, 0.4712], ["O", 0.0126, 0.3538, 0.8807], ["O", 0.8897, 0.8287, 0.2813], ["O", 0.8787, 0.4125, 0.3487], ["O", 0.2019, 0.0018, 0.8259], ["O", 0.7573, 0.7328, 0.5646], ["O", 0.871, 0.1814, 0.6695], ["O", 0.0559, 0.1369, 0.6451], ["Al", 0.1531, 0.328, 0.4955], ["O", 0.5133, 0.0305, 0.4908], ["O", 0.2893, 0.2227, 0.3865], ["Al", 0.2836, 0.8247, 0.7228], ["Al", 0.8002, 0.4431, 0.4749], ["O", 0.4776, 0.6755, 0.5446], ["Al", 0.7469, 0.668, 0.5011], ["O", 0.5626, 0.9252, 0.579], ["O", 0.561, 0.2145, 0.5672], ["N", 0.8087, 0.6611, 0.7519], ["O", 0.728, 0.288, 0.443], ["N", 0.2239, 0.4592, 0.2364], ["O", 0.2575, 0.7, 0.6021], ["Al", 0.8738, 0.4124, 0.2755], ["Al", 0.2768, 0.5179, 0.7463], ["Al", 0.6437, 0.8433, 0.4372], ["Al", 0.7952, 0.8174, 0.7327], ["O", 0.0074, 0.559, 0.8135], ["O", 0.9286, 0.5429, 0.7091], ["O", 0.2782, 0.1849, 0.7285], ["N", 0.4579, 0.8776, 0.6867], ["O", 0.1549, 0.35, 0.7162], ["O", 0.4202, 0.4921, 0.7799], ["N", 0.9925, 0.6965, 0.6223], ["Al", 0.3482, 0.9748, 0.828], ["O", 0.9151, 0.2492, 0.7797], ["Al", 0.49, 0.4936, 0.3184], ["Al", 0.4129, 0.6997, 0.374], ["O", 0.0688, 0.5634, 0.275], ["O", 0.6453, 0.6394, 0.2898], ["Al", 0.4264, 0.598, 0.4814], ["Al", 0.9492, 0.5802, 0.3762], ["O", 0.3072, 0.4482, 0.603], ["Al", 0.9326, 0.3717, 0.8258], ["O", 0.7965, 0.4076, 0.6064], ["O", 0.5403, 0.1569, 0.3783], ["Al", 0.8664, 0.5379, 0.7753], ["Al", 0.4177, 0.353, 0.4314], ["O", 0.0447, 0.0248, 0.7606], ["Al", 0.4024, 0.131, 0.6056], ["O", 0.1229, 0.8344, 0.72], ["N", 0.5395, 0.4796, 0.3875], ["N", 0.0689, 0.9282, 0.5659], ["N", 0.7861, 0.9986, 0.4649], ["N", 0.0404, 0.4281, 0.6172], ["Al", 0.3717, 0.3682, 0.5597], ["O", 0.2995, 0.1994, 0.584], ["O", 0.5867, 0.7223, 0.6397], ["Al", 0.1242, 0.1399, 0.4089], ["Al", 0.593, 0.5451, 0.7509], ["O", 0.2362, 0.6626, 0.7442], ["Al", 0.8859, 0.1175, 0.4125], ["Al", 0.101, 0.5921, 0.4884], ["Al", 0.8013, 0.14, 0.7351], ["Al", 0.9637, 0.0025, 0.2951], ["O", 0.8875, 0.8491, 0.6678], ["O", 0.4821, 0.1844, 0.67], ["O", 0.8258, 0.5938, 0.335], ["O", 0.3249, 0.9395, 0.4146], ["Al", 0.7219, 0.2605, 0.3643], ["O", 0.9323, 0.2749, 0.263], ["Al", 0.4671, 0.5388, 0.6413], ["O", 0.7073, 0.4914, 0.5164], ["Al", 0.362, 0.1082, 0.3899], ["O", 0.9741, 0.0238, 0.3718], ["Al", 0.2268, 0.8508, 0.3583], ["Al", 0.0988, 0.303, 0.2753], ["O", 0.1823, 0.5033, 0.5158], ["O", 0.9109, 0.7808, 0.473], ["O", 0.2092, 0.5036, 0.8123], ["Al", 0.2337, 0.5714, 0.2956], ["Al", 0.2157, 0.5339, 0.5878], ["O", 0.8279, 0.5595, 0.4272], ["O", 0.7898, 0.9734, 0.7207], ["Al", 0.9138, 0.8009, 0.6007], ["O", 0.5296, 0.4458, 0.5915], ["Al", 0.1405, 0.44, 0.3995], ["Al", 0.958, 0.7191, 0.6969], ["O", 0.3147, 0.555, 0.419], ["O", 0.1114, 0.9942, 0.4425], ["Al", 0.2837, 0.163, 0.2857], ["O", 0.7793, 0.379, 0.8119], ["O", 0.6514, 0.1506, 0.7429], ["O", 0.6177, 0.7205, 0.7434], ["Al", 0.1643, 0.8121, 0.5848], ["O", 0.1368, 0.4159, 0.332], ["Al", 0.0469, 0.2936, 0.6584], ["O", 0.7939, 0.9836, 0.2906], ["O", 0.7939, 0.1501, 0.3645], ["N", 0.3295, 0.9549, 0.6028], ["N", 0.0674, 0.2644, 0.4286], ["Al", 0.5439, 0.2519, 0.2687], ["Al", 0.116, 0.1056, 0.5818], ["Al", 0.0801, 0.8804, 0.4975], ["Al", 0.8951, 0.3491, 0.5694], ["O", 0.4355, 0.2131, 0.4545], ["Al", 0.7162, 0.5902, 0.3847], ["H", 0.0663, 0.6236, 0.2488], ["H", 0.1851, 0.4693, 0.2015], ["H", 0.3706, 0.023, 0.233], ["H", 0.3113, 0.4618, 0.2269], ["H", 0.402, 0.472, 0.8177], ["H", 0.5345, 0.1449, 0.8855], ["H", 0.3588, 0.5055, 0.9097], ["H", 0.9345, 0.8985, 0.8957]]}, "structure_after_r2scan": {"lattice_angstrom": [[11.46, 0.0, 0.0], [-5.73, 9.924, 0.0], [0.0, 0.0, 25.189]], "sites_fractional": [["Mo", 0.2349, 0.7595, 0.0618], ["Se", 0.9004, 0.4233, 0.9971], ["Se", 0.9045, 0.4235, 0.1295], ["Mo", 0.4021, 0.0915, 0.064], ["Se", 0.0662, 0.7567, 0.9968], ["Se", 0.0697, 0.7577, 0.1296], ["Mo", 0.2354, 0.2572, 0.0633], ["Se", 0.9004, 0.9223, 0.9982], ["Se", 0.9019, 0.9245, 0.1298], ["Mo", 0.4031, 0.5911, 0.0632], ["Se", 0.0688, 0.2555, 0.9965], ["Se", 0.0672, 0.2558, 0.1281], ["Mo", 0.5683, 0.9238, 0.0633], ["Se", 0.236, 0.591, 0.9962], ["Se", 0.2352, 0.5944, 0.1263], ["Mo", 0.5708, 0.4249, 0.0658], ["Se", 0.2353, 0.0905, 0.9973], ["Se", 0.2338, 0.0904, 0.1292], ["Mo", 0.7346, 0.7571, 0.0642], ["Se", 0.4066, 0.4239, 0.9992], ["Se", 0.4014, 0.4243, 0.1301], ["Mo", 0.9011, 0.09, 0.0631], ["Se", 0.5695, 0.7575, 0.9973], ["Se", 0.5675, 0.7571, 0.1299], ["Mo", 0.7361, 0.2571, 0.0642], ["Se", 0.4032, 0.9268, 0.9968], ["Se", 0.4009, 0.9232, 0.1289], ["Mo", 0.9024, 0.5902, 0.0642], ["Se", 0.5698, 0.2591, 0.9988], ["Se", 0.5698, 0.2569, 0.131], ["Mo", 0.068, 0.9234, 0.0635], ["Se", 0.735, 0.5898, 0.9987], ["Se", 0.7378, 0.5933, 0.1309], ["Mo", 0.068, 0.4229, 0.0619], ["Se", 0.735, 0.091, 0.9972], ["Se", 0.735, 0.0891, 0.1297], ["Al", 0.6369, 0.3804, 0.576], ["O", 0.3642, 0.571, 0.6901], ["Al", 0.9469, 0.8383, 0.404], ["O", 0.2733, 0.7164, 0.3375], ["Al", 0.0616, 0.0294, 0.8305], ["O", 0.5818, 0.7946, 0.3651], ["Al", 0.8607, 0.0022, 0.6546], ["N", 0.6813, 0.2208, 0.2835], ["N", 0.493, 0.1032, 0.8467], ["O", 0.501, 0.4404, 0.6893], ["N", 0.108, 0.1362, 0.2754], ["Al", 0.5903, 0.0655, 0.5508], ["O", 0.7917, 0.9482, 0.5884], ["O", 0.8133, 0.5014, 0.2386], ["Al", 0.5028, 0.7374, 0.6977], ["O", 0.4425, 0.7739, 0.4454], ["Al", 0.1381, 0.3436, 0.8585], ["O", 0.057, 0.5297, 0.4182], ["O", 0.9239, 0.4485, 0.5127], ["Al", 0.5468, 0.1519, 0.4479], ["O", 0.7714, 0.1639, 0.5467], ["Al", 0.8511, 0.0592, 0.5295], ["Al", 0.7936, 0.6276, 0.2712], ["Al", 0.4366, 0.2722, 0.7124], ["O", 0.6065, 0.6681, 0.4641], ["N", 0.1655, 0.7624, 0.5035], ["Al", 0.7734, 0.1202, 0.2902], ["O", 0.1279, 0.2069, 0.8199], ["O", 0.2537, 0.9997, 0.329], ["O", 0.5501, 0.3374, 0.7659], ["O", 0.3821, 0.0969, 0.2385], ["N", 0.334, 0.3822, 0.4893], ["N", 0.4338, 0.3134, 0.283], ["Al", 0.7057, 0.7897, 0.3193], ["N", 0.0354, 0.1723, 0.5382], ["O", 0.2794, 0.382, 0.8965], ["O", 0.7775, 0.7564, 0.3801], ["O", 0.3833, 0.5733, 0.3153], ["Al", 0.5992, 0.2257, 0.7974], ["Al", 0.1858, 0.9852, 0.7506], ["N", 0.3441, 0.9758, 0.7529], ["Al", 0.4831, 0.0348, 0.7075], ["O", 0.926, 0.9538, 0.8713], ["Al", 0.1691, 0.6262, 0.8132], ["Al", 0.9368, 0.506, 0.6408], ["Al", 0.6188, 0.7823, 0.5762], ["Al", 0.1292, 0.1896, 0.7491], ["O", 0.0412, 0.7527, 0.3755], ["O", 0.262, 0.784, 0.84], ["Al", 0.3937, 0.8374, 0.6151], ["Al", 0.3498, 0.8562, 0.4701], ["O", 0.9898, 0.3326, 0.88], ["O", 0.8784, 0.8112, 0.2792], ["O", 0.8657, 0.3953, 0.3473], ["O", 0.1854, 0.9837, 0.8247], ["O", 0.7428, 0.7142, 0.5635], ["O", 0.8555, 0.1626, 0.6685], ["O", 0.041, 0.1184, 0.6446], ["Al", 0.1401, 0.3106, 0.4944], ["O", 0.4996, 0.0131, 0.4899], ["O", 0.2775, 0.2048, 0.3851], ["Al", 0.2686, 0.8053, 0.7238], ["Al", 0.7872, 0.4258, 0.4733], ["O", 0.4651, 0.6592, 0.5429], ["Al", 0.7331, 0.6504, 0.4998], ["O", 0.549, 0.9078, 0.5788], ["O", 0.5473, 0.1975, 0.5662], ["N", 0.7928, 0.6427, 0.7513], ["O", 0.7168, 0.2703, 0.4419], ["N", 0.2082, 0.4427, 0.2344], ["O", 0.2436, 0.6822, 0.6009], ["Al", 0.8611, 0.3932, 0.2742], ["Al", 0.2622, 0.4988, 0.7468], ["Al", 0.6304, 0.8259, 0.4357], ["Al", 0.7786, 0.7976, 0.7319], ["O", 0.992, 0.5392, 0.8121], ["O", 0.9122, 0.5249, 0.7078], ["O", 0.2645, 0.1678, 0.727], ["N", 0.4415, 0.8581, 0.6866], ["O", 0.1394, 0.3315, 0.7155], ["O", 0.4055, 0.4721, 0.7794], ["N", 0.9791, 0.6796, 0.6213], ["Al", 0.3316, 0.9576, 0.8275], ["O", 0.8988, 0.232, 0.7782], ["Al", 0.4767, 0.4768, 0.3159], ["Al", 0.4004, 0.6824, 0.3723], ["O", 0.055, 0.5461, 0.2735], ["O", 0.6333, 0.623, 0.2884], ["Al", 0.4137, 0.5807, 0.48], ["Al", 0.9361, 0.5627, 0.3745], ["O", 0.2946, 0.4317, 0.6018], ["Al", 0.9125, 0.352, 0.8248], ["O", 0.7836, 0.3909, 0.6048], ["O", 0.529, 0.1395, 0.377], ["Al", 0.8512, 0.5205, 0.7741], ["Al", 0.4057, 0.3361, 0.4298], ["O", 0.0306, 0.006, 0.758], ["Al", 0.3888, 0.1143, 0.6046], ["O", 0.1079, 0.8146, 0.7197], ["N", 0.5261, 0.4625, 0.3851], ["N", 0.0554, 0.9108, 0.5649], ["N", 0.7736, 0.9811, 0.4636], ["N", 0.0265, 0.4103, 0.6163], ["Al", 0.3594, 0.3513, 0.5587], ["O", 0.2855, 0.1824, 0.5832], ["O", 0.5705, 0.7041, 0.6389], ["Al", 0.1118, 0.1225, 0.4066], ["Al", 0.5798, 0.5274, 0.7505], ["O", 0.2225, 0.6429, 0.7449], ["Al", 0.8727, 0.1, 0.4111], ["Al", 0.0881, 0.5757, 0.4873], ["Al", 0.7852, 0.1212, 0.7341], ["Al", 0.9519, 0.985, 0.2926], ["O", 0.8717, 0.8279, 0.6672], ["O", 0.4679, 0.1667, 0.6691], ["O", 0.8142, 0.5777, 0.3332], ["O", 0.3116, 0.9228, 0.4133], ["Al", 0.7094, 0.2423, 0.3623], ["O", 0.921, 0.2577, 0.2617], ["Al", 0.4524, 0.521, 0.641], ["O", 0.6934, 0.4736, 0.5147], ["Al", 0.3513, 0.0917, 0.3879], ["O", 0.9608, 0.0068, 0.3699], ["Al", 0.2142, 0.8341, 0.3569], ["Al", 0.087, 0.2854, 0.274], ["O", 0.1686, 0.4856, 0.5148], ["O", 0.8973, 0.7624, 0.4719], ["O", 0.1968, 0.4841, 0.8138], ["Al", 0.2203, 0.5547, 0.2941], ["Al", 0.2021, 0.5165, 0.5866], ["O", 0.8139, 0.5411, 0.4253], ["O", 0.7743, 0.9542, 0.7195], ["Al", 0.8996, 0.783, 0.5994], ["O", 0.5168, 0.4285, 0.5908], ["Al", 0.1275, 0.423, 0.3981], ["Al", 0.9428, 0.702, 0.6956], ["O", 0.3021, 0.538, 0.4174], ["O", 0.0971, 0.9765, 0.4408], ["Al", 0.274, 0.1457, 0.2831], ["O", 0.7622, 0.3618, 0.8107], ["O", 0.6354, 0.1314, 0.7424], ["O", 0.6017, 0.7015, 0.7429], ["Al", 0.1508, 0.7963, 0.5839], ["O", 0.1246, 0.399, 0.3306], ["Al", 0.0311, 0.2756, 0.6577], ["O", 0.7811, 0.9656, 0.2885], ["O", 0.7824, 0.1328, 0.3625], ["N", 0.317, 0.9383, 0.6015], ["N", 0.0547, 0.2468, 0.4271], ["Al", 0.5371, 0.2396, 0.2643], ["Al", 0.1019, 0.0884, 0.5811], ["Al", 0.0666, 0.8631, 0.4961], ["Al", 0.8818, 0.3314, 0.5681], ["O", 0.4242, 0.1966, 0.4529], ["Al", 0.7035, 0.5729, 0.3825], ["H", 0.0532, 0.6062, 0.247], ["H", 0.163, 0.4507, 0.2012], ["H", 0.3663, 0.0074, 0.2325], ["H", 0.2953, 0.4475, 0.2224], ["H", 0.3853, 0.4427, 0.816], ["H", 0.5172, 0.1296, 0.8852], ["H", 0.3277, 0.4717, 0.9106], ["H", 0.9069, 0.8763, 0.892]]}, "definitions": "The barrier for holes is the channel's valence edge less the insulator's, and that for electrons is the insulator's conduction edge less the channel's. By our own rule, the glass's valence edge passes over one filled level for every 20 anions, which in oxides usually puts it 0.2 to 0.7 eV under the highest, and with nitrogen can put it further. Its conduction edge passes over up to as many empty levels that are spread over fewer than ten atoms.", "run_times": ["r²SCAN and HSE06 on the channel in our DFT code, 2 runs (3 to 12 atoms): 10 to 58 s each on 16 vCPUs (AMD EPYC).", "melt, quench and vibrations of the glass with PET-MAD, 6 runs (130 atoms): 1,934 to 3,005 s each on 4 vCPUs (AMD EPYC).", "r²SCAN relaxation of the glass in our DFT code, 6 runs (130 atoms): 76 to 394 s each on 16 vCPUs (AMD EPYC, Intel Xeon).", "levels of the glass in our DFT code, once with HSE06 and twice with dielectric-dependent PBE0, 6 runs (130 atoms): 138 to 437 s each on 16 vCPUs (AMD EPYC, Intel Xeon).", "melt and quench of the film with PET-MAD, 16 runs (163 atoms): 1,079 to 4,240 s each on 4 vCPUs (AMD EPYC, Intel Xeon).", "relaxation of the sheet on the film with PET-MAD and D3, 16 runs (199 atoms): 405 to 854 s each on 4 vCPUs (AMD EPYC, Intel Xeon).", "r²SCAN+rVV10 relaxation of the stack in our DFT code, 16 runs (199 atoms): 70 to 123 s each on 16 vCPUs (AMD EPYC)."]}